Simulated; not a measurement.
{"formula": "PdTeO3", "space_group": "C2/m", "property": "spin–orbit splittings at the band edges", "method": {"name": "r²SCAN with spin–orbit coupling", "program": "dft", "known_error": "In our tests on 11 semiconductors with no atom heavier than tellurium, r²SCAN's split-off energies were typically 5% under the measured ones (in Carrier and Wei, arXiv:cond-mat/0403409), while its gaps are usually too narrow, and its spin splittings have had only one test against measurement (Sakano et al., arXiv:1205.3005)."}, "notes": ["The bands, and so the gap, were made self-consistent with spin–orbit coupling, with no atom moved.", "The crystal has an inversion, which with time reversal keeps every level twofold, so no band's spins are split."], "caution": "The crystal's structure or ground state is in some doubt; see the notes after the results.", "values": {"r²SCAN_gap_without_the_coupling_eV": 0.42, "r²SCAN_gap_with_the_coupling_eV": 0.43, "valence_top_at": "Γ", "conduction_bottom_at": "Γ", "valence_spin_splitting_meV": 0, "valence_spin_splitting_coefficient_α_eV_Å": 0, "conduction_spin_splitting_meV": 0, "conduction_spin_splitting_coefficient_α_eV_Å": 0}, "structure": {"cell": {"a": 6.411, "b": 7.233, "c": 7.358, "beta": 117.19}, "sites": [["Pd", "4e", 0.25, 0.25, 0], ["Te", "4i", 0.1749, 0, 0.3614], ["O", "4i", 0.1202, 0, 0.8832], ["O", "8j", 0.1917, 0.3022, 0.7119]], "relaxed_in": "r²SCAN+rVV10", "starting_structure": "a guess, made by putting other elements into another crystal's structure, and relaxing or resizing it with learned potentials"}, "ground_state": {"method": "r²SCAN+rVV10", "program": "dft", "energy_above_hull_meV_per_atom": 98, "magnetic_order": "none"}, "notes_on_the_results": {"notes": ["Without the coupling, neither edge is a threefold level that lies clear of the other bands, so no split-off energy is given.", "The remaining notes are on the crystal's structure and ground state.", "Another structure of this formula, one built by analogy with a form of PdSeO₃, in space group P2_1/m, lies 28 meV per atom below the crystal.", "In r²SCAN+rVV10, a gap as narrow as this crystal's is often half the real one, or less."]}, "run_times": {"this_property": ["r²SCAN single point, 2 runs (10 atoms): 13 s (75 k-points) and 22 s (300 k-points) on 4 vCPUs (Intel Xeon).", "r²SCAN single point with band energies (10 atoms, 180 k-points, bands at 222 k-points): 10 s on 16 vCPUs (AMD EPYC).", "r²SCAN single point with band energies (10 atoms, 180 k-points, bands at 11 k-points): 18 s on 4 vCPUs (Intel Xeon).", "r²SCAN+SOC single point with band energies (10 atoms, 96 k-points, with a search for the band edges over many further k-points): 24 s on 16 vCPUs (Intel Xeon).", "Together these used 13 vCPU-minutes."]}}